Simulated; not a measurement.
{"formula": "La2Pt6AlSi", "space_group": "Pmmn", "property": "Bader charges", "method": {"name": "r²SCAN, with Bader's analysis of the density", "program": "our DFT code", "known_error": "In our tests on over 100 crystals, our DFT code's and VASP's mean charges of an element differed by 0.01 e in the median, and by about 0.3 e at most, in perchlorates, where our DFT code's match a calculation with all the electrons."}, "notes": ["Sites are numbered by element in the order of the structure's list, and are given only where an element's atoms differ by 0.05 e or more.", "A Bader charge is not an oxidation state: in a salt it's usually smaller, and in an alloy it also counts how the atoms share the space.", "Our own script averages the atoms' charges, and gives any maximum of the density on a bond between two like atoms of a non-metal or metalloid to those atoms.", "Electrons between the atoms, as in an electride, count as an atom's unless the density has a maximum there.", "The values leave out spin–orbit coupling."], "values": {"mean_charges_e": {"La": 1.76, "Pt": -1.12, "Al": 2.01, "Si": 1.22}, "charges_of_unlike_sites_e": {"Pt1": -1.1, "Pt2": -0.82, "Pt3": -1.46}, "mean_basin_volumes_Å3": {"La": 20.6, "Pt": 23.5, "Al": 6.2, "Si": 10.4}}, "structure": {"origin_choice": 2, "cell": {"a": 5.575, "b": 8.693, "c": 8.21}, "sites": [["La", "4e", 0.25, 0.5037, 0.2226], ["Pt", "4e", 0.25, 0.5008, 0.6108], ["Pt", "4f", 0.0017, 0.25, 0.5047], ["Pt", "4f", 0.5017, 0.25, 0.0171], ["Al", "2a", 0.25, 0.25, 0.7672], ["Si", "2b", 0.25, 0.75, 0.7428]], "relaxed_in": "r²SCAN", "starting_structure": "a calculated one from the Alexandria database"}, "ground_state": {"method": "r²SCAN", "program": "our DFT code", "energy_above_hull_meV_per_atom": 46, "magnetic_order": "none"}, "run_times": {"this_property": ["Our DFT code, r²SCAN single point with Bader charges (20 atoms, 250 k-points): 36 s on 16 vCPUs (Intel Xeon)."]}}